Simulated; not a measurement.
{"formula": "Na3TbEr2S6", "space_group": "C2/m", "property": "effective masses", "method": {"name": "r²SCAN without spin–orbit coupling or phonons, as the bare bands' conductivity masses, averaged over each edge's carriers at 300 K", "program": "Our DFT code and BoltzTraP2 26.3.1", "known_error": "We have no test with 4f electrons in the core, and in our tests against HSE06 with spin–orbit coupling, r²SCAN's mean masses were 8% off for the electrons of 12 semiconductors and 13% off for the holes of nine, which were mostly too light."}, "notes": ["A carrier's mass is the harmonic mean over directions.", "The distance to the next band is the least at one k-point, among the states within 0.1 eV of the edge.", "Real 4f levels, which are left out, can lie within the gap, and then take the place of a band edge.", "Coordinates of k are in the reciprocal axes of the conventional cell.", "The remaining notes are on the crystal's structure and ground state.", "Tb and Er are calculated as trivalent, with their 4f electrons held in the core, so those moments and levels are left out. Their PAW files are pslibrary's, regenerated with an added f projector that was set by agreement with VASP.", "The gap in r²SCAN is usually too narrow, but the 4f levels that are left out, above all Pr's and Tb's, can really lie inside a wide gap, and make the real one narrower still."], "values": {"electron_mass_mₑ": 0.54, "electron_masses_by_direction_mₑ": {"along a": 0.48, "along b": 0.48, "normal to the ab plane": 0.72}, "electron_density_of_states_mass_mₑ": 1.4, "effective_density_of_conduction_states_at_300_K_per_cm3": 4.1e+19, "conduction_bottom_at": "zone-boundary point k = (0.5, 0.5, −0.5)", "distance_to_the_next_conduction_band_eV": 0.43, "hole_mass_mₑ": 0.99, "hole_masses_by_direction_mₑ": {"along a": 0.74, "along b": 0.74, "normal to the ab plane": 3.0}, "hole_density_of_states_mass_mₑ": 1.9, "effective_density_of_valence_states_at_300_K_per_cm3": 6.7e+19, "valence_top_at": "Γ", "distance_to_the_next_valence_band_eV": 0.0}, "structure": {"cell": {"a": 6.843, "b": 11.853, "c": 6.996, "beta": 109.04}, "sites": [["Na", "2a", 0, 0, 0], ["Na", "4g", 0, 0.3335, 0], ["Tb", "2d", 0, 0.5, 0.5], ["Er", "4h", 0, 0.1667, 0.5], ["S", "4i", 0.2389, 0, 0.7274], ["S", "8j", 0.2442, 0.3316, 0.7272]], "relaxed_in": "r²SCAN", "starting_structure": "a calculated one from the Alexandria database"}, "ground_state": {"method": "r²SCAN", "program": "our DFT code", "energy_above_hull_meV_per_atom": 0, "magnetic_order_without_4f_moments": "none"}, "notes_on_the_results": {"notes": ["Two bands meet at the valence top, to within 5 meV."]}, "run_times": {"this_property": ["Our DFT code, r²SCAN single point with band energies, 6 runs (12 atoms, 36 k-points): from 4 s (bands at 64 k-points) to 15 s (bands at 320 k-points) on 16 vCPUs, summing to 53 s.", "BoltzTraP2, band interpolation and Boltzmann transport (12 atoms, 6 bands, 650 irreducible k-points): 23 s on 4 vCPUs (Intel Xeon).", "Together these used 16 vCPU-minutes."]}}